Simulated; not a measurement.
{"formula": "MgSiO3", "space_group": "Pbca", "property": "refractive index and optical absorption", "method": {"name": "r²SCAN by independent particles, moved to HSE06's gap, without excitons, local fields, phonons or spin–orbit coupling", "program": "dft", "known_error": "In our tests on 54 crystals with direct gaps over 1.2 eV, it missed the refractive index measured below the gap by 3% on average, while Abbe numbers were about a quarter too high, and absorption near the edge was often only half the measured."}, "notes": ["The onsets share the error of HSE06's gap. In our tests on 19 crystals other than halides to which it gave over 6 eV, HSE06 missed the measured gap, mostly an edge of absorption, by 0.65 eV on average, and was usually too narrow.", "The remaining notes are on the crystal's structure and ground state.", "The gap in r²SCAN is typically 20 to 30% too narrow, by our tests."], "structure": {"cell": {"a": 5.174, "b": 18.238, "c": 8.811}, "sites": [["Mg", "8c", 0.1359, 0.1241, 0.1543], ["Mg", "8c", 0.143, 0.1232, 0.5128], ["Si", "8c", 0.0497, 0.7284, 0.6582], ["Si", "8c", 0.2004, 0.0265, 0.8373], ["O", "8c", 0.0327, 0.6833, 0.1596], ["O", "8c", 0.0412, 0.6889, 0.4973], ["O", "8c", 0.1062, 0.5525, 0.6939], ["O", "8c", 0.1674, 0.1969, 0.7213], ["O", "8c", 0.1882, 0.5674, 0.9827], ["O", "8c", 0.1987, 0.5623, 0.3402]], "relaxed_in": "r²SCAN", "starting_structure": "a measured one from the Crystallography Open Database"}, "values": {"refractive_index_at_long_wavelengths": 1.62, "electronic_permittivity": 2.64, "refractive_index_at_589_nm": 1.64, "refractive_index_at_589_nm_by_polarisation": {"along a": 1.63, "along b": 1.64, "along c": 1.64}, "birefringence_at_long_wavelengths": 0.003, "birefringence_at_589_nm": 0.003, "abbe_number": 82, "onset_of_direct_absorption_at_1_per_μm_eV": 7.19, "onset_above_band_gap_eV": 0.42, "onset_of_direct_absorption_at_10_per_μm_eV": 8.21, "direct_absorption_at_589_nm_per_μm": 0, "efficiency_of_an_ideal_solar_cell_0.5_μm_thick_by_direct_absorption_percent": 0.0}, "measured": ["Measured: electronic permittivity 2.76 (along a, 60 K, polarised infrared reflectance).", "Measured: refractive index 1.659 (enstatite, at 589 nm, mean index).", "Measured: refractive index 1.67 (enstatite, single crystal, at 589 nm, mean index, natural gem mineral).", "Measured: size of the birefringence 0.009 (enstatite, single crystal, at 589 nm, natural gem mineral).", "Measured: size of the birefringence 0.009 (enstatite, single crystal, at 589 nm, natural mineral, gamma minus alpha)."], "ground_state": {"method": "r²SCAN", "program": "dft", "energy_above_hull_meV_per_atom": 0, "magnetic_order": "none"}, "notes_on_the_results": {"notes": ["Every transition is moved up by 1.08 eV, which makes the least direct gap 6.77 eV, as in HSE06. That is also its band gap.", "The transition across r²SCAN's least direct gap, at Γ, is weak: its Kane energy 2|p|²/m is 0.65 eV, as a mean over polarisations (2.0 along a, 0.00 along b and 0.00 along c). That is summed over the 2 transitions within about 0.03 eV of the lowest. The first transition at that point whose mean Kane energy is 1 eV or more lies 0.66 eV higher.", "Direct absorption that is under 1 per μm, but can still matter in a thick piece, begins at the least direct gap of 6.77 eV.", "Some polarisation reaches 1 per μm at 6.83 eV, and at 7.45 eV all of them do, a spread of 0.62 eV. By axis, it is first reached at 6.83 eV along a, 7.20 eV along b and 7.45 eV along c.", "Up to 14 eV, the mean ε₂, smoothed, has a peak of 3.2 at 12.2 eV."]}, "run_times": {"this_property": ["HSE06 single point (80 atoms, 8 k-points): 30 s on 32 vCPUs (AMD EPYC).", "r²SCAN single point with independent-particle optics, 2 runs (80 atoms, 24 k-points): 40 s (1 k-point for the optics, 142 empty bands) and 33 min (210 empty bands) on 16 vCPUs.", "Together these used 9.1 vCPU-hours."]}}